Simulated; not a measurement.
{"formula": "FeGe2", "space_group": "I4/mcm", "property": "a calculation that gave no result", "of": {"calculation": "a search for hops in a learned potential", "settings": {"ion": "Ge", "by": "vacancy"}}, "method": {"name": "a search for hops in a learned potential, for the crystal as relaxed in r²SCAN", "program": "UPET 0.3.1, and the DFT code"}, "notes": ["The remaining notes are on the crystal's structure and ground state.", "r²SCAN puts the magnetic metals Cr, Fe and Co too low in energy beside many of their compounds, so one that has been made can seem unstable, most of all where that element is among its competing phases.", "r²SCAN can give a metal moments that are too large, or that the real one lacks, and can choose the wrong order."], "structure": {"cell": {"a": 5.911, "c": 4.918}, "sites": [["Fe", "4a", 0, 0, 0.25], ["Ge", "8h", 0.1546, 0.6546, 0]], "relaxed_in": "r²SCAN", "starting_structure": "a calculated one from the Materials Project"}, "ground_state": {"method": "r²SCAN", "program": "dft", "energy_above_hull_meV_per_atom": 130, "magnetic_order": "antiferromagnetic"}, "notes_on_the_results": {"notes": ["No barrier is given for Ge by vacancies, since the lowest path that was found between Ge's own sites needs a hop of 2.93 Å, while Fe's lie 2.55 Å from them, so that a cycle of jumps through those, which isn't tried, may be lower. So DFT had no sound path to calculate. The search ran in the learned potential PET-OMat, in a supercell of 48 atoms that repeats every 9.7 Å, with the crystal's lattice held. The vacancy and its saddles were then relaxed again in a cell of 288 atoms (16.7 Å), whose energies are given. Energies are counted from the vacancy's lowest form. The hops are one of 2.93 Å, with its saddle at 0.71 eV; one of 2.59 Å along ⟨110⟩, at 0.92 eV; one of 3.16 Å in the ab plane, at 0.99 eV; one of 3.06 Å in the bc plane, at 1.01 eV. As the potential relaxes them, without DFT, the hops that it followed to a saddle cross the crystal along c at 0.71 eV, which fails a check and may be far off. That figure doesn't count as a value. Every barrier, place, length and energy here, but the perfect crystal's, comes from structures that the learned potential relaxed and DFT didn't. Within one search, any second potential only recalculates the energies, with no atom moved, and its figures aren't given here."]}, "run_times": {"this_calculation": ["The learned potential PET-OMat, relaxations and nudged elastic bands for a vacancy's hops, then single points of the smaller cell in MACE-MPA-0 (47 atoms, at least 4 paths, minima and saddles relaxed again with 287 atoms): 79 s on 16 vCPUs (AMD EPYC)."]}}